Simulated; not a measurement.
{"formula": "ZrNbMn2", "space_group": "P4/mmm", "property": "Bader charges", "method": {"name": "r²SCAN, with Bader's analysis of the density", "program": "our DFT code", "known_error": "In our tests on over 100 crystals, our DFT code's and VASP's mean charges of an element differed by 0.01 e in the median, and by about 0.3 e at most, in perchlorates, where our DFT code's match a calculation with all the electrons."}, "notes": ["A Bader charge is not an oxidation state: in a salt it's usually smaller, and in an alloy it also counts how the atoms share the space.", "Our own script averages the atoms' charges, and gives any maximum of the density on a bond between two like atoms of a non-metal or metalloid to those atoms.", "Electrons between the atoms, as in an electride, count as an atom's unless the density has a maximum there.", "The remaining notes are on the crystal's structure and ground state.", "r²SCAN can give a metal moments that are too large, or that the real one lacks, and can choose the wrong order.", "r²SCAN's large moments on Mn made several metals' volumes over 5% too large in our tests."], "caution": "The crystal's structure or ground state is in some doubt; see the notes after the results.", "values": {"mean_charges_e": {"Zr": 0.94, "Nb": 0.36, "Mn": -0.65}, "mean_basin_volumes_Å3": {"Zr": 17.8, "Nb": 16.8, "Mn": 17.5}}, "structure": {"cell": {"a": 3.185, "c": 6.861}, "sites": [["Zr", "1a", 0, 0, 0], ["Nb", "1b", 0, 0, 0.5], ["Mn", "2h", 0.5, 0.5, 0.2875]], "relaxed_in": "r²SCAN", "starting_structure": "a calculated one from the Alexandria database"}, "ground_state": {"method": "r²SCAN", "program": "our DFT code", "energy_above_hull_meV_per_atom": 157, "magnetic_order": "ferrimagnetic"}, "notes_on_the_results": {"notes": ["The remaining notes are on the crystal's structure and ground state.", "Another structure of this formula, one built by analogy with a form of ZrNbTc₂, in space group I4/mmm, lies 30 meV per atom below the crystal."]}, "run_times": {"this_property": ["Our DFT code, r²SCAN single point with Bader charges (4 atoms, 3,072 k-points, spin-polarised): 51 s on 4 vCPUs (AMD EPYC)."]}}